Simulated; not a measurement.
{"formula": "CoMn2TiO6", "space_group": "R3", "property": "magnetic ground state among collinear orders", "method": {"name": "r²SCAN+U (U = 2.3 eV on Co, 1.7 eV on Mn and 1.4 eV on Ti)", "program": "dft", "known_error": "On oxides and halides with a U in our tests, it told rightly whether a magnet has a net moment or is an antiferromagnet in 158 of 184, missed measured ordered moments by 0.3 μB on average, and gave an order to 10 of 11 that really have none. Its competing phases and elements may have used any of our builds. Put on one zero, their energies agreed within 0.13 meV per atom in nine of ten, but about one magnetic run in fifty ended in another state."}, "notes": ["The moments are spins alone, and a site's is that within a sphere whose radius is about 0.4 of its atom's shortest bond.", "A label such as Mn1 counts that element's sites, in the structure's order.", "In our tests on oxides, the gap in r²SCAN with a U missed measured ones by 0.5 eV on average, and was about as often too wide as too narrow."], "caution": "Some of these results are doubtful; see the notes after them.", "structure": {"cell": {"a": 5.05, "c": 14.022}, "sites": [["Co", "3a", 0, 0, 0], ["Mn", "3a", 0, 0, 0.2069], ["Mn", "3a", 0, 0, 0.7183], ["Ti", "3a", 0, 0, 0.5129], ["O", "9b", 0.0223, 0.3775, 0.7852], ["O", "9b", 0.0382, 0.6936, 0.2741]], "relaxed_in": "r²SCAN+U (U = 2.3 eV on Co, 1.7 eV on Mn and 1.4 eV on Ti)", "starting_structure": "a calculated one from the Alexandria database"}, "values": {"magnetic_order": "ferrimagnetic", "kind_of_order_is_decided_in_this_method": true, "net_moment_μB_per_formula_unit": 5.0, "magnetisation_T": 0.56, "site_moments_μB": {"Co": -2.57, "Mn1": 2.84, "Mn2": 4.06, "Ti": 0.04, "O2": -0.04}, "list_of_orders": [{"order": "the ground state's order (spins opposed in all of the Co–Mn1 pairs at 2.89 Å, all of the Co–Mn2 pairs at 3.01 Å, all of the Co–Mn1 pairs at 3.42 Å and none of the Mn1–Mn2 pairs at 3.85 Å)", "energy_meV_per_magnetic_atom": -22}, {"order": "spins opposed in none of the Co–Mn1 pairs at 2.89 Å, all of the Co–Mn2 pairs at 3.01 Å, all of the Co–Mn1 pairs at 3.42 Å and none of the Mn1–Mn2 pairs at 3.85 Å", "energy_meV_per_magnetic_atom": -16.4}, {"order": "spins opposed in all of the Co–Mn1 pairs at 2.89 Å, 1/3 of the Co–Mn2 pairs at 3.01 Å, 2/3 of the Co–Mn1 pairs at 3.42 Å and 1/3 of the Mn1–Mn2 pairs at 3.85 Å", "energy_meV_per_magnetic_atom": -5.4}, {"order": "parallel spins", "energy_meV_per_magnetic_atom": 0}]}, "ground_state": {"method": "r²SCAN+U", "program": "dft", "energy_above_hull_meV_per_atom": 38}, "notes_on_the_results": {"notes": ["By their coarse meshes of k-points, the list's energies can be several meV off.", "Spins are opposed in all of the Co–Mn1 pairs at 2.90 Å and in all of the Co–Mn2 pairs at 3.00 Å.", "This is the lowest state found from 16 collinear starts. The list's distances and energies, per Co or Mn atom, are from rougher runs with fewer k-points, on the structure relaxed from parallel spins. With the two compared states relaxed and with the full k-points, this state lies 22 meV per Co or Mn atom below parallel spins. The list leaves out further states, from −3.0 up.", "The electrons with a U may settle in several states, and this is the lowest that a search found in this cell."]}}